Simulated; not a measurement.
{"formula": "Rb2Ti4H3F21", "space_group": "P-1", "property": "spin–orbit splittings at the band edges", "method": {"name": "r²SCAN with spin–orbit coupling", "program": "dft", "known_error": "In our tests on 11 semiconductors with no atom heavier than tellurium, r²SCAN's split-off energies were typically 5% under the measured ones (in Carrier and Wei, arXiv:cond-mat/0403409), while its gaps are usually too narrow, and its spin splittings have had only one test against measurement (Sakano et al., arXiv:1205.3005)."}, "notes": ["The bands, and so the gap, were made self-consistent with spin–orbit coupling, with no atom moved.", "The crystal has an inversion, which with time reversal keeps every level twofold, so no band's spins are split.", "Coordinates of k are in the reciprocal axes of the conventional cell.", "The remaining notes are on the crystal's structure and ground state.", "The gap of a halide in r²SCAN is typically 25 to 35% too narrow, by our tests."], "caution": "The crystal's structure or ground state is in some doubt; see the notes after the results.", "values": {"r²SCAN_gap_without_the_coupling_eV": 5.21, "r²SCAN_gap_with_the_coupling_eV": 5.2, "valence_top_at": "zone-boundary point k = (0, 0.5, 0)", "conduction_bottom_at": "near k = (0.33, 0.17, 0.33)", "valence_spin_splitting_meV": 0, "valence_spin_splitting_coefficient_α_eV_Å": 0, "conduction_spin_splitting_meV": 0, "conduction_spin_splitting_coefficient_α_eV_Å": 0}, "structure": {"cell": {"a": 10.182, "b": 10.404, "c": 10.501, "alpha": 89.9, "beta": 66.77, "gamma": 63.43}, "sites": [["Rb", "2i", 0.085, 0.1617, 0.358], ["Rb", "2i", 0.3248, 0.0817, 0.8944], ["Ti", "2i", 0.2006, 0.4015, 0.6067], ["Ti", "2i", 0.2163, 0.692, 0.8356], ["Ti", "2i", 0.3203, 0.5767, 0.2779], ["Ti", "2i", 0.3385, 0.8626, 0.5092], ["H", "2i", 0.1422, 0.4734, 1.0252], ["H", "2i", 0.3474, 0.8146, 0.1142], ["H", "2i", 0.3474, 0.2674, 0.1606], ["F", "2i", -0.0026, 0.5337, 0.6424], ["F", "2i", 0.0075, 0.8218, 0.8767], ["F", "2i", 0.1067, 0.6907, 0.3386], ["F", "2i", 0.1224, 0.979, 0.5651], ["F", "2i", 0.1643, 0.3073, 0.7462], ["F", "2i", 0.1695, 0.6145, 0.9903], ["F", "2i", 0.1411, 0.384, 0.0376], ["F", "2i", 0.2003, 0.5469, 0.7303], ["F", "2i", 0.2385, 0.2704, 0.4702], ["F", "2i", 0.2625, 0.8177, 0.8982], ["F", "2i", 0.2769, 0.507, 0.4545], ["F", "2i", 0.2822, 0.7444, 0.6475], ["F", "2i", 0.33, 0.9126, 0.1205], ["F", "2i", 0.3415, 0.4174, 0.1849], ["F", "2i", 0.3238, 0.7292, 0.3835], ["F", "2i", 0.3593, 0.9592, 0.6325], ["F", "2i", 0.3609, 0.1712, 0.1452], ["F", "2i", 0.3805, 0.6528, 0.1224], ["F", "2i", 0.4003, 0.9436, 0.3621], ["F", "2i", 0.4387, 0.297, 0.558], ["F", "2i", 0.4474, 0.5395, 0.7594]], "relaxed_in": "r²SCAN", "starting_structure": "a calculated one from the Materials Project"}, "ground_state": {"method": "r²SCAN", "program": "dft", "energy_above_hull_meV_per_atom": 0, "magnetic_order": "none"}, "notes_on_the_results": {"notes": ["Without the coupling, neither edge is a threefold level that lies clear of the other bands, so no split-off energy is given.", "The remaining notes are on the crystal's structure and ground state.", "The crystal's relaxation moved far from the starting structure."]}, "run_times": {"this_property": ["r²SCAN+SOC single point with band energies (60 atoms, 12 k-points, with a search for the band edges over many further k-points): 66 s on 16 vCPUs (AMD EPYC)."]}}